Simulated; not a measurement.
{"formula": "Sr2CuO3", "space_group": "Immm", "property": "refractive index and optical absorption", "method": {"name": "r²SCAN by independent particles, moved to HSE06's gap, without excitons, local fields, phonons or spin–orbit coupling", "program": "dft", "known_error": "We have no test on magnets, and in our tests on 54 other crystals with direct gaps over 1.2 eV, it missed the refractive index measured below the gap by 3% on average."}, "notes": ["The onsets share the error of HSE06's gap. In our tests on nine magnetic oxides of copper, HSE06's gap was always wider than the measured one, by 1.4 eV on average.", "The remaining notes are on the crystal's structure and ground state.", "r²SCAN can choose the wrong magnetic order, or give one to a crystal that really has none."], "caution": "Some of these results are doubtful; see the notes after them.", "structure": {"cell": {"a": 3.51, "b": 3.915, "c": 12.639}, "sites": [["Sr", "4i", 0, 0, 0.3528], ["Cu", "2a", 0, 0, 0], ["O", "2d", 0.5, 0, 0.5], ["O", "4i", 0, 0, 0.1544]], "relaxed_in": "r²SCAN", "starting_structure": "a measured one from the Crystallography Open Database"}, "values": {"refractive_index_at_long_wavelengths": 2.1, "electronic_permittivity": 4.5, "refractive_index_at_589_nm": 2.23, "refractive_index_at_589_nm_by_polarisation": {"along a": 1.88, "along b": 2.79, "along c": 2.03}, "birefringence_at_long_wavelengths": 0.637, "birefringence_at_589_nm": 0.919, "abbe_number": 9.3, "onset_of_direct_absorption_at_1_per_μm_eV": 3.45, "onset_above_band_gap_eV": 0.33, "onset_of_direct_absorption_at_10_per_μm_eV": 3.45, "direct_absorption_at_589_nm_per_μm": 0, "efficiency_of_an_ideal_solar_cell_0.5_μm_thick_by_direct_absorption_percent": 1.3}, "measured": ["The measured optical gap is about 1.5 eV, the absorption edge, at an unstated temperature, taken here to be of the form with space group Immm (quoted by Popović et al., arXiv:cond-mat/0101302, 2001).", "A measured optical gap includes the effect of vibrations, which usually narrow it, by as much as 1 eV in the widest gaps. The exciton's binding lowers it too, and only some calculations include that. It can lie above a calculated one where the gap is indirect or forbidden, or where it is read from a Tauc plot, which depends on the kind of transition that is assumed."], "ground_state": {"method": "r²SCAN", "program": "dft", "energy_above_hull_meV_per_atom": 0, "magnetic_order": "antiferromagnetic"}, "notes_on_the_results": {"notes": ["Every transition is moved up by 2.22 eV, which makes the least direct gap 3.45 eV, as in HSE06. The band gap in HSE06 is 3.13 eV, and without phonons nothing is absorbed between the two.", "The transition across r²SCAN's least direct gap is allowed: its Kane energy 2|p|²/m is 1.2 eV, as a mean over polarisations (0.00 along a, 3.7 along b and 0.00 along c).", "Some polarisation reaches 1 per μm at 3.45 eV, and at 4.71 eV all of them do, a spread of 1.26 eV. By axis, it is first reached at 4.71 eV along a, 3.45 eV along b and 3.45 eV along c.", "Up to 10 eV, the mean ε₂, smoothed, has peaks of 14 at 3.5 eV, 0.99 at 4.9 eV and 5.9 at 6.5 eV.", "The mean indices, the absorption, its onsets and the efficiency are from n and k averaged over the three principal polarisations, whose permittivities are the eigenvalues of the complex tensor. The electronic permittivity is the mean of those eigenvalues in the static limit, and so needn't be the mean index squared.", "Sunlight (AM1.5G) offers 1.3 mA/cm² above the band gap of 3.13 eV, of which a film 500 nm thick on a mirror, with no reflection at its front, absorbs 0.5. With only the radiative loss of a perfect absorber with that gap, a film's efficiency would be 1.3%. That counts only direct absorption. With so indirect a gap a real film also absorbs with a phonon's help, as silicon does, and could be far more efficient. That is as uncertain as the absorption near the edge.", "The shift exceeds the gap that it corrects, so the strength of the absorption near the edge is uncertain. Where that absorption is strong, the index is uncertain too, even at long wavelengths. In a magnet one shift for all transitions is crude, and those within an ion's own shell, which colour many such crystals, are missing.", "The remaining notes are on the crystal's structure and ground state.", "Without a U, the gap in r²SCAN of a compound with moments on an open d shell can be several times too narrow."]}, "run_times": {"this_property": ["HSE06 single point with band energies (12 atoms, 36 k-points, bands at 7 k-points, spin-polarised): 2.1 min on 16 vCPUs (AMD EPYC).", "r²SCAN single point with independent-particle optics, 2 runs (12 atoms, 240 k-points, spin-polarised): 23 s (1 k-point for the optics, 37 empty bands) and 6.7 min (58 empty bands) on 16 vCPUs (AMD EPYC).", "Together these used 2.5 vCPU-hours."]}}